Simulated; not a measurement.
{"formula": "CuMgPdO4", "space_group": "Imma", "property": "orbital make-up of the electronic states", "method": {"name": "r²SCAN+U (U = 3 eV on Cu), with Löwdin's projections of the states", "program": "our DFT code", "known_error": "In our tests on eleven compounds of Cr to Ni, VASP's U, which acts on other orbitals than our DFT code's, gave the d states 1 to 9 points more of the valence edge, in one made the lowest empty state another band's, and moved the d states' centre up by up to 0.4 eV and the anion's p down by up to 0.6 in the five where those were compared, while another choice of orbitals often changes a share by 10 to 60% of itself."}, "notes": ["Our DFT code projects the states on free atoms' orbitals, made orthogonal by Löwdin's method, and our own script averages over energy, so counts and shares are approximate.", "A shell's centre is the mean energy of the middle 80% of its filled states, over all its element's atoms, and its marks are the means around their 10% and 90% points. Its count includes its share of the bonds, so a formally empty shell has one too.", "What a shell has below the lowest energy that is counted, as in the 2s bands of N, O and F, is left out, so its count can be short.", "Energies are from the valence-band top, and states are counted down to −12 eV. A shell may have gaps between its marks, so its centre is a mean and needn't be a level. Weight in a distant band can pull a mark far out, and the centre too.", "The U lowers the filled states of the shell that it acts on and raises the empty ones, so these figures depend on its size.", "The shares of the highest filled and the lowest empty state are means over any states that are degenerate with them. Those within 0.3 eV can differ, since a flatter band nearby can outweigh that state.", "The rest of the states lies in shells that aren't named, such as most elements' outer s, or in no orbital, as between the atoms. Most metals' empty p shells aren't projected on, so their neighbours' counts and shares take in part of that weight.", "The remaining notes are on the crystal's structure and ground state.", "In our tests on ten oxides and oxychlorides of divalent Cu, the gap in r²SCAN with a U missed measured ones by 0.4 eV on average, and was from 1.0 too narrow to 0.4 too wide.", "r²SCAN+U can choose the wrong magnetic order, or give one to a crystal that really has none.", "Where Cu is beyond divalent, the gap and the moments can be false: r²SCAN with a U gave both to LaCuO₃, whose films are paramagnetic metals (Wang et al., arXiv:2504.07369, 2025)."], "caution": "The crystal's structure or ground state is in some doubt; see the notes after the results.", "structure": {"cell": {"a": 5.764, "b": 5.964, "c": 8.981}, "sites": [["Cu", "4c", 0.25, 0.25, 0.25], ["Mg", "4e", 0, 0.25, 0.6542], ["Pd", "4a", 0, 0, 0], ["O", "8h", 0, 0.0267, 0.2232], ["O", "8i", 0.2308, 0.25, 0.9841]], "relaxed_in": "r²SCAN+U (U = 3 eV on Cu)", "starting_structure": "a calculated one from the Alexandria database"}, "values": {"filled_shells": {"Cu 3d": {"electrons_per_atom": 9.2, "centre_eV": -3.3, "lower_mark_eV": -5.7, "upper_mark_eV": -1.3}, "Pd 4d": {"electrons_per_atom": 7.8, "centre_eV": -4.1, "lower_mark_eV": -6.4, "upper_mark_eV": -1.2}, "O 2p": {"electrons_per_atom": 5.1, "centre_eV": -3.39, "lower_mark_eV": -6.1, "upper_mark_eV": -0.9}}, "shares_within_0.3_eV_of_the_valence_band_top_percent": {"O 2p": 67, "Cu 3d": 22, "Pd 4d": 8, "the rest": 3}, "shares_within_0.3_eV_of_the_conduction_band_bottom_percent": {"Pd 4d": 46, "O 2p": 38, "Cu 3d": 1, "the rest": 15}, "shares_of_the_highest_filled_state_percent": {"O 2p": 70, "Cu 3d": 17, "Pd 4d": 10, "the rest": 3}, "shares_of_the_lowest_empty_state_percent": {"Pd 4d": 48, "O 2p": 30, "the rest": 22}}, "ground_state": {"method": "r²SCAN+U", "program": "our DFT code", "energy_above_hull_meV_per_atom": 23, "magnetic_order": "antiferromagnetic"}, "notes_on_the_results": {"notes": ["The remaining notes are on the crystal's structure and ground state.", "The electrons with a U may settle in several states, and this is the lowest that a search found in this cell."]}, "run_times": {"this_property": ["Our DFT code, r²SCAN+U single point with density of states (28 atoms, 48 k-points, 567-point k-mesh for the density of states, spin-polarised): 3.7 min on 16 vCPUs (AMD EPYC)."]}}